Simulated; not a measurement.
{"formula": "Ca2SnO4", "space_group": "Pbam", "property": "point defect", "of": {"defect": "Ca on Sn's site"}, "method": {"name": "r²SCAN supercell at one k-point, searched from several starting structures in PBEsol, corrected for its size, and set against HSE06's band edges, with the energies of the states that are stable or nearly so from a larger supercell of 224 atoms", "program": "VASP 6.6.1, with our DFT code for the band edges and the permittivity, and pydefect 0.10.1 for the correction", "known_error": "This sort of defect wasn't checked systematically, but donors' levels deeper than 0.1 eV were 0.4 eV from measured ones on average, and anion vacancies' 0.6 eV, and localised holes were up to 0.8 eV too deep; formation energies were 0.5 eV off for Schottky and Frenkel pairs, nearly all in halides, and a like calculation of neutral oxygen vacancies was 0.8 eV off; those tests had no larger supercell."}, "notes": ["Charges from +4 to −2 were calculated, in a supercell of 84 atoms whose images lie 11.3 Å apart. There, at one mean-value k-point, away from Γ, VASP relaxed 43 defect structures with PBEsol, and then, with r²SCAN, the best at each charge that the defect held. A relaxation stops, often at its first step in the second functional, once it is predicted to gain under 4 meV more in the first or 8 meV in the second, and that gain is counted. One that runs out of steps may have up to 50 meV left. The size correction (after Kumagai and Oba) uses a static permittivity of 10.6 to 12.8 by axis.", "The remaining notes are on the crystal's structure and ground state.", "The gap in r²SCAN is typically 20 to 30% too narrow, by our tests."], "caution": "Some of these results are doubtful; see the notes after them.", "values": {"host_band_gap_eV": 4.5, "stable_charges": null, "transition_levels": [{"charges": "+1/0", "above_valence_band_eV": null, "below_conduction_band_eV": null}, {"charges": "0/-1", "above_valence_band_eV": null, "below_conduction_band_eV": null}, {"charges": "-1/-2", "above_valence_band_eV": 2.11, "below_conduction_band_eV": 2.39, "kind": "hole localised at the defect"}], "formation_energy_with_fermi_level_at_valence_band_top_eV": {"+1": 2.89, "0": null, "-1": 4.23, "-2": 6.34}, "formation_energy_with_fermi_level_in_mid_gap_eV": 1.85, "growth_for_these_energies": {"favours_the_defect": "most", "chemical_potentials_from_elements_at_0_K_eV": {"Ca": -5.34, "Sn": -4.05}, "in_equilibrium_with": ["O₂ gas at 1000 K and 1 bar", "solid CaO from the Materials Project"]}, "opposite_growth": {"chemical_potentials_from_elements_at_0_K_eV": {"Ca": -3.68, "Sn": 0.0}, "in_equilibrium_with": ["elemental Sn", "solid CaSnO₃ from the Materials Project"], "adds_to_formation_energy_eV": 2.39}, "unpaired_electrons": {"+1": 1, "0": 0, "-1": 1, "-2": 0}, "capture_of_a_carrier": {"charge_before": -1, "captures": "electron", "zero_phonon_line_eV": 2.39, "relaxation_energy_eV": 0.8, "mean_phonon_energy_meV": 56, "huang_rhys_factor": 14.4, "classical_barrier_to_nonradiative_capture_eV": 0.79, "emission_peak_if_radiative_eV": 1.59, "emission_width_at_300_K_eV": 0.56}}, "structure": {"cell": {"a": 5.743, "b": 9.717, "c": 3.266}, "sites": [["Ca", "4g", 0.0702, 0.3184, 0], ["Sn", "2b", 0, 0, 0.5], ["O", "4g", 0.2274, 0.0483, 0], ["O", "4h", 0.1357, 0.8073, 0.5]], "relaxed_in": "r²SCAN", "starting_structure": "a measured one from the Crystallography Open Database"}, "ground_state": {"method": "r²SCAN", "program": "our DFT code", "energy_above_hull_meV_per_atom": 0, "magnetic_order": "none"}, "notes_on_the_results": {"notes": ["Aligned by the mean electrostatic potential, HSE06's valence-band top lies 0.72 eV below r²SCAN's, and its conduction-band bottom 0.25 eV above r²SCAN's, whose gap is 3.52 eV with the supercell's settings. These values leave out spin–orbit coupling, which hardly changes the ground state's gap. Unless it is said below, a deep level stays put while those edges move, so its depth changes by that edge's shift.", "With r²SCAN, VASP also relaxed the states that are stable or nearly so in a larger supercell, of 224 atoms whose images lie 15.0 Å apart, and corrected them likewise. That changed their energies by −0.07 eV at +1, +0.01 eV at 0, +0.01 eV at −1, +0.01 eV at −1 with the hole trapped and 0.00 eV at −2. The results include those changes, while the structures, the relaxation that follows a capture and any other state's energy are the first cell's. Counting from the valence-band top, the first cell alone gave (+1/−1) unsettled at 0.63 eV; (−1/−2) at 2.12 eV.", "The charges' crossing (+1/−2) lies 1.15 eV above the valence-band top. At the level (−1/−2) the hole is localised on a single O (one with 5 Ca neighbours). Its energy is taken from the orbital that it empties, in the distorted cell with that orbital filled, since r²SCAN would spread it out, and moves with the valence-band top from r²SCAN to HSE06.", "At a charge of −2, it has 6 O at 2.24 to 2.38 Å, where Sn had 6 O at 2.03 to 2.14 Å. At a charge of +1, with one unpaired electron and 84% of the atoms' spin on four O, it has 6 O at 2.23 to 2.36 Å, where Sn had 6 O at 2.03 to 2.14 Å, and lies 0.4 Å off the site, and 2 O atoms have moved 1.0 to 1.1 Å off their sites. At a charge of −1 the defect has the localised hole. 70% of its orbital is on one O, with 10% on another O, 4.4 Å away. The first O's 5 bonds to Ca, of 2.24 to 2.29 Å, lengthen by between 0.03 and 0.10 Å.", "At a charge of 0 it or the atoms near it can rearrange, but the best such structure that was found misses being stable by 0.67 eV where it comes nearest: it has 6 O at 2.15 to 2.45 Å, where Sn had 6 O at 2.03 to 2.14 Å, and lies 0.5 Å off the site, and 2 O atoms have moved 0.7 to 0.8 Å off their sites.", "At a charge of −1 the defect can capture an electron from the conduction-band bottom, which frees 2.39 eV. The atoms then move, by 1.4 amu^½ Å in mass-weighted distance, and give 0.80 eV to phonons, so the emission peaks at 1.59 eV. Of that relaxation, 0.34 eV is the correction for the cell's size, mostly for the ions' polarisation beyond it. The motion and its forces are only those within the cell. By the forces that set off that motion, the phonons' mean energy is 56 meV, and so the Huang–Rhys factor is 14. That makes the band 0.50 eV wide at half its height in the cold, and 0.56 eV at 300 K. The two states' parabolas cross 0.79 eV up, which is the classical barrier to capture without light. Any error in HSE06's gap passes into these energies. Stiff modes rule the phonons' mean energy, so the Huang–Rhys factor is a lower bound. In our tests in GaN, this method's emission peaks were 0.15 to 0.9 eV too low.", "These further numbers aren't settled. A state at a charge of +3 isn't counted, since some of the charge is in a band. If it is counted, then by r²SCAN's own states, at +4, +3, +2, +1, 0, −1 and −2, without the trapped one, (+3/+1) lies 0.10 eV above the valence-band top. A carrier in a wide orbital is counted from its band edge there, and moves with it from r²SCAN to HSE06. The energy of so spread a hole depends on the cell. At its one k-point, the perfect crystal's highest filled level lies 0.09 eV below the valence-band top.", "The closed shell at a charge of 0 came out unstable beside a stable open one, from whose structure it wasn't started. So a lower form or spin of it may have been missed, and its energy and levels aren't settled. By this method a hole also traps itself in the perfect crystal, by 0.57 eV, so no more than the rest of its depth binds it to the defect.", "These numbers aren't settled, and are only for information. The charges that came out stable are +1, −1 and −2. With the Fermi level at the valence-band top, the formation energy came out at 4.23 eV at a charge of 0. Counted from the valence-band top, the runs put the level (+1/−1) at 0.67 eV.", "O₂ is taken as no richer than at 1000 K and 1 bar, and all else is at 0 K. With the Fermi level less than 1.32 eV below the conduction-band bottom its energy is below zero, so it would form until it had pushed the Fermi level back.", "Only the nearest neighbours are listed, so longer bonds may be left out. HSE06 often makes so wide a gap too narrow, by a few tenths of an eV or, in the widest, by over 2 eV, so levels may lie further from one edge or both than is given, and one just inside the true gap may be missed. The edges' error also passes into the formation energies of charged states, and of those with a shallow or localised carrier."]}, "run_times": {"this_property": ["Our DFT code, r²SCAN single point (14 atoms, 60 k-points): 6 s on 4 vCPUs (Intel Xeon 6975P-C).", "Our DFT code, HSE06 single point with band energies (14 atoms, 30 k-points, bands at 7 k-points): 50 s on 16 vCPUs (AMD EPYC).", "Our DFT code, r²SCAN single point with band energies (14 atoms, 135 k-points, bands at 4 k-points): 12 s on 4 vCPUs (AMD EPYC).", "Our DFT code, r²SCAN DFPT Γ-point phonons, permittivity and Born charges with their ground state (14 atoms, 60 k-points, further k-points of its own for the field's response): 73 s on 4 vCPUs (Intel Xeon).", "pydefect, finite-size charge corrections, 52 runs: 2 to 5 s each on 4 vCPUs, summing to 2.0 min.", "Its runs, timed or not, include those on the perfect crystal, and any on an element, but not those behind its hull of competing phases."]}}